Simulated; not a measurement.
{"series": "CoCl2* + Al* → AlCl* + CoCl*, on the clean faces of conductors", "what_changes": "the face", "about": "These values are gathered from the members' own records, and the series may have further members that aren't given here. A pair of members is compared in the methods that have both. The methods disagree on it if two put it in opposite orders, each by more than any stated margin, and it's otherwise too close to tell if one is within that margin. Signs are counted likewise. A percentage is null where the mean size is within the margin. Agreement between methods doesn't show that they're right.", "quantities": [{"quantity": "the reaction's energy, in eV", "methods_and_checks": ["Plane-wave PAW DFT. rev-vdW-DF2 made the structures and vibrations, from starts that learned potentials proposed, and r²SCAN+rVV10, optB88-vdW and RPBE are single points on those structures. optB88-vdW is close kin to rev-vdW-DF2, so their agreement shows little, and RPBE has no dispersion, so it binds large fragments too weakly. A star marks what is adsorbed. Each fragment is alone in its cell on a clean face, where a film that grows is crowded and rough. Energies are electronic, with no zero-point energy unless they say so. Against 9 binding energies of H, O and small molecules on Ru, Rh and Ir, derived from measurements, the mean absolute error was 0.33 eV (29% of the mean size) in rev-vdW-DF2, 0.49 (43%) in r²SCAN+rVV10, 0.33 (29%) in optB88-vdW and 0.29 (25%) in RPBE. In rev-vdW-DF2, all of them were too strong. RPBE's error is mostly that of NH₃ and two alkanes, which it binds too weakly or not at all. In rev-vdW-DF2, 7 differences between them of over 0.2 eV (0.61 on average) were 25% off, and 100% had the right sign. So rev-vdW-DF2 missed our pass mark (0.2 eV and 25%, with differences under 50% off and 85% right in sign). Trends between faces are barely tested. No measured case had a halogen, a precursor or a large ligand, or was on Mo or a compound. In all 26 whole reactions that were checked against tabulated enthalpies (of metal halides, carbonyls and RuO₄), all four methods put the way from the gaseous precursor to the film too far uphill, by a mean 1.6 to 1.9 eV a molecule (47% to 57% of the mean size). Their spread doesn't show this error, and how it's shared among the steps is unknown."], "members": [{"member": "Co(0001)", "rev-vdW-DF2": -0.39, "r²SCAN+rVV10": -0.74, "optB88-vdW": -0.44, "RPBE": -1.12}, {"member": "CoAl(110)", "note": "CoCl2* has a moment, but r²SCAN+rVV10 would make the whole slab a magnet. So that method ran without spin, and its energy includes rev-vdW-DF2's change with spin, of -0.02 eV. CoCl* has a moment, but r²SCAN+rVV10 would make the whole slab a magnet. So that method ran without spin, and its energy includes rev-vdW-DF2's change with spin, of -0.49 eV. CoCl* had the program's warning on its electronic state: lower energy magnetic state.", "rev-vdW-DF2": -1.04, "optB88-vdW": -1.12, "RPBE": -1.73}]}, {"quantity": "the barrier, as the rise from the reactants to the highest of them, the top and the products, in eV", "methods_and_checks": ["Plane-wave PAW DFT. rev-vdW-DF2 made the structures and vibrations, from starts that learned potentials proposed, and r²SCAN+rVV10, optB88-vdW and RPBE are single points on those structures. optB88-vdW is close kin to rev-vdW-DF2, so their agreement shows little, and RPBE has no dispersion, so it binds large fragments too weakly. A star marks what is adsorbed. Each fragment is alone in its cell on a clean face, where a film that grows is crowded and rough. Energies are electronic, with no zero-point energy unless they say so. Against 15 barriers of small molecules on Ru, Rh, Ir and NiAl, derived from measurements (three are those of functionals that match molecular beams, one of them RPBE), the mean absolute error was 0.41 eV (46% of the mean size) in rev-vdW-DF2, 0.50 (55%) in r²SCAN+rVV10, 0.35 (39%) in optB88-vdW and 0.16 (18%) in RPBE. On average rev-vdW-DF2 put the 7 from the gas 0.56 eV (77%) too low, the 5 splittings on the surface 0.29 eV (31%) too low and the 3 recombinations 0.28 eV (22%) too high. In rev-vdW-DF2, 29 differences between them of over 0.2 eV (0.87 on average) were 58% off, and 86% had the right sign. So rev-vdW-DF2 missed our pass mark (0.2 eV and 25%, with differences under 50% off and 85% right in sign). RPBE met it. Trends between faces are barely tested. No measured case had a halogen, a precursor or a large ligand, or was on Mo or a silicide. In all 26 whole reactions that were checked against tabulated enthalpies (of metal halides, carbonyls and RuO₄), all four methods put the way from the gaseous precursor to the film too far uphill, by a mean 1.6 to 1.9 eV a molecule (47% to 57% of the mean size). Their spread doesn't show this error, and how it's shared among the steps is unknown."], "members": [{"member": "Co(0001)", "note": "On a rigid slab the saddle has no imaginary mode, so its lowest one is left out of the rates. ", "rev-vdW-DF2": 0.07, "r²SCAN+rVV10": 0.0, "optB88-vdW": 0.07, "RPBE": 0.06}, {"member": "CoAl(110)", "note": "CoCl2* has a moment, but r²SCAN+rVV10 would make the whole slab a magnet. So that method ran without spin, and its energy includes rev-vdW-DF2's change with spin, of -0.02 eV. CoCl* has a moment, but r²SCAN+rVV10 would make the whole slab a magnet. So that method ran without spin, and its energy includes rev-vdW-DF2's change with spin, of -0.49 eV. CoCl* had the program's warning on its electronic state: lower energy magnetic state. The top has a moment, but r²SCAN+rVV10 would make the whole slab a magnet. So that method ran without spin, and its energy includes rev-vdW-DF2's change with spin, of -0.02 eV. The minimum just before the top, with the reactants side by side, lies 0.18 eV below them apart, so the barrier from there is that much higher.", "rev-vdW-DF2": 0.05, "r²SCAN+rVV10": 0.11, "optB88-vdW": 0.02, "RPBE": 0.0}], "agreement": {"margin": 0.05, "all methods but RPBE": {"on_each_member's_sign": {"agree": 0, "disagree": 0, "too_close_to_tell": 2}, "on_each_pair's_order": {"agree": 0, "disagree": 0, "too_close_to_tell": 1}}, "all methods": {"on_each_member's_sign": {"agree": 0, "disagree": 0, "too_close_to_tell": 2}, "on_each_pair's_order": {"agree": 0, "disagree": 1}}, "r²SCAN+rVV10 against rev-vdW-DF2": {"on_each_member's_sign": {"agree": 0, "disagree": 0, "too_close_to_tell": 2}, "on_each_pair's_order": {"agree": 0, "disagree": 0, "too_close_to_tell": 1}, "mean_difference": -0.005, "mean_absolute_difference_as_percent_of_the_mean_size": 108.3, "mean_absolute_difference_in_changes_between_members_as_percent_of_their_mean_size": null}, "optB88-vdW against rev-vdW-DF2": {"on_each_member's_sign": {"agree": 1, "disagree": 0, "too_close_to_tell": 1}, "on_each_pair's_order": {"agree": 0, "disagree": 0, "too_close_to_tell": 1}, "mean_difference": -0.015, "mean_absolute_difference_as_percent_of_the_mean_size": 25.0, "mean_absolute_difference_in_changes_between_members_as_percent_of_their_mean_size": null}, "RPBE against rev-vdW-DF2": {"on_each_member's_sign": {"agree": 1, "disagree": 0, "too_close_to_tell": 1}, "on_each_pair's_order": {"agree": 0, "disagree": 0, "too_close_to_tell": 1}, "mean_difference": -0.03, "mean_absolute_difference_as_percent_of_the_mean_size": 50.0, "mean_absolute_difference_in_changes_between_members_as_percent_of_their_mean_size": null}}}]}